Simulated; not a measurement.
{"series": "Metals through monolayer 1H-NbS₂ with one S vacancy in the upper face", "what_changes": "the metal", "about": "These values are gathered from the members' own records, and the series may have further members that aren't given here. A pair of members is compared in the methods that have both. The methods disagree on it if two put it in opposite orders, each by more than any stated margin, and it's otherwise too close to tell if one is within that margin. Signs are counted likewise. A percentage is null where the mean size is within the margin. Agreement between methods doesn't show that they're right.", "quantities": [{"quantity": "the barrier for one neutral atom to pass through, from where it lands on the upper face (0 where it falls into the opening; a low one can hide a deep trap, as it leaves out the energy to get away), in eV", "methods_and_checks": ["Plane-wave PAW DFT in our DFT code, on a neutral, free-standing sheet. r²SCAN+rVV10 (in TaS₂ and NbS₂, rev-vdW-DF2) relaxed the minima and paths, which the learned potential PET-MAD-S 1.6 proposed, and the other functionals are single points at its structures. The barriers are unchecked, as we found no measured one for a metal's passage through a known opening. Against related measurements, mostly on supported sheets or bulk crystals, r²SCAN+rVV10 missed two of our marks. Taking a top under the free atom's energy plus 0.3 eV as passable, it gave 4 of 5 reported outcomes (3 of them inferred with DFT's help), but not the only one that was blocked, Au at bilayer silica. For K on graphene it gave a binding 46% (0.46 eV) stronger, and a height just over 7% lower, than those on graphite, against marks of 25% and 7%. It met our marks on 6 bond lengths in graphene's holes (1.2% off on average; 4 are EXAFS fits of N-doped carbon powders) and on adatoms' sites and magnetism (5 of 6 right, but not Co's site). The search can miss a lower path or minimum. A second one, with other random starts and twice the effort, moved 5 of 58 random cases' barriers by over 0.1 eV: one down by 0.4 eV (53%), and four up by 8 to 14%. Another learned potential led DFT to a barrier over 0.1 eV lower in 2 of 27 (by 4 to 5%), and to such a deeper minimum in 1 of 28 (by 7% of its binding). Cells about twice as large moved 10 barriers by 0.05 eV on average (1.5% of their mean, but 45% of the smallest), and their binding energies by up to 7%, though the cases that depend most on the k-mesh weren't among them. In 4 cases VASP, on the same structures, differed by up to 0.02 eV in the barrier (at most 8%) and up to 0.13 eV in the binding energy (29% of that one)."], "members": [{"member": "Li", "note": "On the way from below the atom meets a trap, out of which it has to climb about 3.3 eV in rev-vdW-DF2, more than the barrier from that side.", "rev-vdW-DF2": 3.3, "r²SCAN+rVV10": 3.5, "RPBE": 3.06}, {"member": "Na", "rev-vdW-DF2": 4.27, "r²SCAN+rVV10": 4.41, "RPBE": 4.14}, {"member": "Mg", "rev-vdW-DF2": 2.32, "RPBE": 2.09}, {"member": "Al", "rev-vdW-DF2": 2.35, "RPBE": 2.05}, {"member": "K", "rev-vdW-DF2": 5.97, "r²SCAN+rVV10": 6.34, "RPBE": 6.07}, {"member": "Ca", "rev-vdW-DF2": 3.95, "r²SCAN+rVV10": 4.24, "RPBE": 3.8}, {"member": "Sc", "rev-vdW-DF2": 2.49, "r²SCAN+rVV10": 2.62, "RPBE": 2.52}, {"member": "Ti", "rev-vdW-DF2": 1.46, "r²SCAN+rVV10": 1.5, "RPBE": 1.25}, {"member": "V", "rev-vdW-DF2": 1.32, "r²SCAN+rVV10": 1.77, "RPBE": 1.24}, {"member": "Cr", "note": "In rev-vdW-DF2 the cell's moment is 4 μB at the upper landing and 1 at the top, so the barrier assumes that the spin changes freely on the way.", "rev-vdW-DF2": 2.01, "r²SCAN+rVV10": 2.72, "RPBE": 1.96}, {"member": "Mn", "note": "In rev-vdW-DF2 the cell's moment is 4 μB at the upper landing and 1 at the top, so the barrier assumes that the spin changes freely on the way.", "rev-vdW-DF2": 1.71, "r²SCAN+rVV10": 2.48}, {"member": "Fe", "note": "A trap lies on the path, out of which the atom has to climb about 1.5 eV in rev-vdW-DF2, more than the barrier from above. In rev-vdW-DF2 the cell's moment is 3 μB at the upper landing and 0 at the top, so the barrier assumes that the spin changes freely on the way.", "rev-vdW-DF2": 1.27, "r²SCAN+rVV10": 1.99, "RPBE": 1.66}, {"member": "Co", "note": "A trap lies on the path, out of which the atom has to climb about 1.3 eV in rev-vdW-DF2, more than the barrier from above. In rev-vdW-DF2 the cell's moment is 2 μB at the upper landing and 0 at the top, so the barrier assumes that the spin changes freely on the way.", "rev-vdW-DF2": 0.99, "r²SCAN+rVV10": 1.62, "RPBE": 1.32}, {"member": "Ni", "note": "From above the atom can stop at a height of 1.6 Å, but a way that never rises more than 0.1 eV above that leads on to a minimum that is 0.39 eV lower, in rev-vdW-DF2 on the coarser k-mesh. So that minimum is taken as the landing.", "rev-vdW-DF2": 1.86, "r²SCAN+rVV10": 1.97, "RPBE": 1.71}, {"member": "Cu", "RPBE": 2.18}, {"member": "Zn", "note": "On the way from below the atom meets a trap, out of which it has to climb about 2.9 eV in rev-vdW-DF2, more than the barrier from that side.", "rev-vdW-DF2": 2.81, "r²SCAN+rVV10": 2.69, "RPBE": 2.63}, {"member": "Ga", "rev-vdW-DF2": 3.12, "r²SCAN+rVV10": 2.96, "RPBE": 3.11}, {"member": "Sr", "rev-vdW-DF2": 4.97, "r²SCAN+rVV10": 5.32, "RPBE": 4.83}, {"member": "Y", "rev-vdW-DF2": 2.77, "r²SCAN+rVV10": 2.89, "RPBE": 2.69}, {"member": "Zr", "RPBE": 1.53}, {"member": "Nb", "note": "A trap lies on the path, out of which the atom has to climb about 1.7 eV in rev-vdW-DF2, more than the barrier from above.", "rev-vdW-DF2": 1.44, "r²SCAN+rVV10": 1.54, "RPBE": 1.25}, {"member": "Mo", "note": "A trap lies on the path, out of which the atom has to climb about 1.9 eV in rev-vdW-DF2, more than the barrier from above. On the way from below the atom meets a trap, out of which it has to climb about 1.9 eV in rev-vdW-DF2, more than the barrier from that side.", "rev-vdW-DF2": 1.47, "r²SCAN+rVV10": 1.67, "RPBE": 1.53}, {"member": "Ru", "note": "A trap lies on the path, out of which the atom has to climb about 1.9 eV in rev-vdW-DF2, more than the barrier from above. On the way from below the atom meets a trap, out of which it has to climb about 1.9 eV in rev-vdW-DF2, more than the barrier from that side.", "rev-vdW-DF2": 1.62, "r²SCAN+rVV10": 1.78, "RPBE": 1.77}, {"member": "Rh", "note": "A trap lies on the path, out of which the atom has to climb about 1.7 eV in rev-vdW-DF2, more than the barrier from above. On the way from below the atom meets a trap, out of which it has to climb about 1.7 eV in rev-vdW-DF2, more than the barrier from that side.", "rev-vdW-DF2": 1.41, "r²SCAN+rVV10": 1.64, "RPBE": 1.38}, {"member": "Pd", "note": "On the way from below the atom meets a trap, out of which it has to climb about 2.0 eV in rev-vdW-DF2, more than the barrier from that side.", "rev-vdW-DF2": 1.94, "RPBE": 1.89}, {"member": "Sn", "rev-vdW-DF2": 4.15, "r²SCAN+rVV10": 4.27, "RPBE": 4.25}, {"member": "Sb", "rev-vdW-DF2": 3.9, "r²SCAN+rVV10": 4.0, "RPBE": 4.1}, {"member": "Cs", "rev-vdW-DF2": 7.7, "r²SCAN+rVV10": 8.23, "RPBE": 7.92}, {"member": "Hf", "rev-vdW-DF2": 1.71, "RPBE": 1.79}, {"member": "Ta", "note": "On the way from below the atom meets a trap, out of which it has to climb about 1.8 eV in rev-vdW-DF2, more than the barrier from that side.", "rev-vdW-DF2": 1.37, "RPBE": 1.44}, {"member": "W", "note": "A trap lies on the path, out of which the atom has to climb about 1.5 eV in rev-vdW-DF2, more than the barrier from above. On the way from below the atom meets a trap, out of which it has to climb about 1.5 eV in rev-vdW-DF2, more than the barrier from that side.", "rev-vdW-DF2": 1.17, "r²SCAN+rVV10": 1.23, "RPBE": 1.01}, {"member": "Re", "note": "From above the atom can stop at a height of 1.7 Å, but a way that never rises more than 0.1 eV above that leads on to a minimum that is 0.05 eV lower, in rev-vdW-DF2 on the coarser k-mesh. So that minimum is taken as the landing. A trap lies on the path, out of which the atom has to climb about 1.8 eV in rev-vdW-DF2, more than the barrier from above. On the way from below the atom meets a trap, out of which it has to climb about 1.8 eV in rev-vdW-DF2, more than the barrier from that side.", "rev-vdW-DF2": 1.47, "r²SCAN+rVV10": 1.53, "RPBE": 1.55}, {"member": "Ir", "note": "On the way from below the atom meets a trap, out of which it has to climb about 1.5 eV in rev-vdW-DF2, more than the barrier from that side.", "rev-vdW-DF2": 1.82, "r²SCAN+rVV10": 2.02, "RPBE": 1.74}, {"member": "Pt", "note": "On the way from below the atom meets a trap, out of which it has to climb about 2.3 eV in rev-vdW-DF2, more than the barrier from that side.", "rev-vdW-DF2": 2.26, "RPBE": 2.16}, {"member": "Au", "rev-vdW-DF2": 3.22, "r²SCAN+rVV10": 3.45, "RPBE": 3.09}, {"member": "Pb", "note": "On the way from below the atom meets a trap, out of which it has to climb about 5.2 eV in rev-vdW-DF2, more than the barrier from that side.", "rev-vdW-DF2": 5.18, "r²SCAN+rVV10": 5.54, "RPBE": 5.1}, {"member": "Bi", "note": "On the way from below the atom meets a trap, out of which it has to climb about 4.8 eV in rev-vdW-DF2, more than the barrier from that side.", "rev-vdW-DF2": 4.78, "r²SCAN+rVV10": 4.99, "RPBE": 4.54}]}, {"quantity": "the atom's binding energy in the deepest minimum that was found at the opening with the sheet's atoms in their places, from the free atom (positive where it binds), in eV", "methods_and_checks": ["Plane-wave PAW DFT in our DFT code, on a neutral, free-standing sheet. r²SCAN+rVV10 (in TaS₂ and NbS₂, rev-vdW-DF2) relaxed the minima and paths, which the learned potential PET-MAD-S 1.6 proposed, and the other functionals are single points at its structures. The barriers are unchecked, as we found no measured one for a metal's passage through a known opening. Against related measurements, mostly on supported sheets or bulk crystals, r²SCAN+rVV10 missed two of our marks. Taking a top under the free atom's energy plus 0.3 eV as passable, it gave 4 of 5 reported outcomes (3 of them inferred with DFT's help), but not the only one that was blocked, Au at bilayer silica. For K on graphene it gave a binding 46% (0.46 eV) stronger, and a height just over 7% lower, than those on graphite, against marks of 25% and 7%. It met our marks on 6 bond lengths in graphene's holes (1.2% off on average; 4 are EXAFS fits of N-doped carbon powders) and on adatoms' sites and magnetism (5 of 6 right, but not Co's site). The search can miss a lower path or minimum. A second one, with other random starts and twice the effort, moved 5 of 58 random cases' barriers by over 0.1 eV: one down by 0.4 eV (53%), and four up by 8 to 14%. Another learned potential led DFT to a barrier over 0.1 eV lower in 2 of 27 (by 4 to 5%), and to such a deeper minimum in 1 of 28 (by 7% of its binding). Cells about twice as large moved 10 barriers by 0.05 eV on average (1.5% of their mean, but 45% of the smallest), and their binding energies by up to 7%, though the cases that depend most on the k-mesh weren't among them. In 4 cases VASP, on the same structures, differed by up to 0.02 eV in the barrier (at most 8%) and up to 0.13 eV in the binding energy (29% of that one)."], "members": [{"member": "Li", "rev-vdW-DF2": 3.49, "r²SCAN+rVV10": 3.63, "RPBE": 3.24}, {"member": "Na", "note": "In rev-vdW-DF2 a minimum away from the opening lies 0.19 eV deeper.", "rev-vdW-DF2": 2.76, "r²SCAN+rVV10": 3.04, "RPBE": 2.51}, {"member": "Mg", "note": "In rev-vdW-DF2 a minimum away from the opening lies 0.3 eV deeper.", "r²SCAN+rVV10": 2.48, "RPBE": 1.81}, {"member": "Al", "rev-vdW-DF2": 3.54, "r²SCAN+rVV10": 3.88, "RPBE": 3.1}, {"member": "K", "note": "In rev-vdW-DF2 a minimum away from the opening lies 0.18 eV deeper.", "rev-vdW-DF2": 3.23, "r²SCAN+rVV10": 3.53, "RPBE": 2.88}, {"member": "Ca", "rev-vdW-DF2": 4.45, "r²SCAN+rVV10": 4.99, "RPBE": 3.93}, {"member": "Sc", "note": "In rev-vdW-DF2 a minimum away from the opening lies 0.19 eV deeper.", "rev-vdW-DF2": 6.14, "r²SCAN+rVV10": 6.34, "RPBE": 5.55}, {"member": "Ti", "rev-vdW-DF2": 6.35, "r²SCAN+rVV10": 5.93, "RPBE": 5.72}, {"member": "V", "rev-vdW-DF2": 5.27, "r²SCAN+rVV10": 4.73, "RPBE": 4.55}, {"member": "Cr", "rev-vdW-DF2": 3.55, "r²SCAN+rVV10": 3.35, "RPBE": 2.91}, {"member": "Mn", "rev-vdW-DF2": 3.54, "r²SCAN+rVV10": 3.45, "RPBE": 2.96}, {"member": "Fe", "rev-vdW-DF2": 4.34, "r²SCAN+rVV10": 4.21, "RPBE": 3.6}, {"member": "Co", "rev-vdW-DF2": 4.54, "r²SCAN+rVV10": 4.16, "RPBE": 3.63}, {"member": "Ni", "rev-vdW-DF2": 4.61, "r²SCAN+rVV10": 4.48, "RPBE": 3.81}, {"member": "Cu", "rev-vdW-DF2": 2.98, "r²SCAN+rVV10": 3.28, "RPBE": 2.37}, {"member": "Zn", "rev-vdW-DF2": 1.12, "r²SCAN+rVV10": 1.39, "RPBE": 0.66}, {"member": "Ga", "note": "In rev-vdW-DF2 a minimum away from the opening lies 0.13 eV deeper.", "rev-vdW-DF2": 3.03, "r²SCAN+rVV10": 3.08, "RPBE": 2.53}, {"member": "Sr", "note": "In rev-vdW-DF2 a minimum away from the opening lies 0.2 eV deeper.", "rev-vdW-DF2": 4.45, "r²SCAN+rVV10": 5.03, "RPBE": 3.79}, {"member": "Y", "note": "In rev-vdW-DF2 a minimum away from the opening lies 0.17 eV deeper.", "rev-vdW-DF2": 6.41, "r²SCAN+rVV10": 6.68, "RPBE": 5.77}, {"member": "Zr", "rev-vdW-DF2": 7.35, "r²SCAN+rVV10": 7.06, "RPBE": 6.59}, {"member": "Nb", "rev-vdW-DF2": 6.83, "r²SCAN+rVV10": 6.25, "RPBE": 5.89}, {"member": "Mo", "rev-vdW-DF2": 5.4, "r²SCAN+rVV10": 4.56, "RPBE": 4.23}, {"member": "Ru", "rev-vdW-DF2": 5.78, "r²SCAN+rVV10": 5.3, "RPBE": 4.58}, {"member": "Rh", "rev-vdW-DF2": 5.41, "r²SCAN+rVV10": 5.08, "RPBE": 4.24}, {"member": "Pd", "rev-vdW-DF2": 3.68, "r²SCAN+rVV10": 4.03, "RPBE": 2.74}, {"member": "Sn", "rev-vdW-DF2": 3.63, "r²SCAN+rVV10": 3.59, "RPBE": 2.91}, {"member": "Sb", "rev-vdW-DF2": 2.96, "r²SCAN+rVV10": 2.73, "RPBE": 2.14}, {"member": "Cs", "note": "In rev-vdW-DF2 a minimum away from the opening lies 0.08 eV deeper.", "rev-vdW-DF2": 3.54, "r²SCAN+rVV10": 3.82, "RPBE": 3.05}, {"member": "Hf", "note": "In rev-vdW-DF2 a minimum away from the opening lies 0.06 eV deeper.", "rev-vdW-DF2": 6.97, "r²SCAN+rVV10": 7.22, "RPBE": 6.28}, {"member": "Ta", "note": "In its deepest minimum the guest has taken the site of one Nb, which it has pushed 2.1 Å away. That minimum still counts, as that atom keeps at least half of its bonds.", "rev-vdW-DF2": 7.43, "r²SCAN+rVV10": 7.32, "RPBE": 6.54}, {"member": "W", "note": "In rev-vdW-DF2 a minimum with an atom of the sheet out of its place lies 0.86 eV deeper.", "rev-vdW-DF2": 6.56, "r²SCAN+rVV10": 5.98, "RPBE": 5.38}, {"member": "Re", "rev-vdW-DF2": 5.93, "r²SCAN+rVV10": 5.64, "RPBE": 4.83}, {"member": "Ir", "rev-vdW-DF2": 6.56, "r²SCAN+rVV10": 6.39, "RPBE": 5.36}, {"member": "Pt", "rev-vdW-DF2": 5.78, "r²SCAN+rVV10": 5.91, "RPBE": 4.66}, {"member": "Au", "rev-vdW-DF2": 3.52, "r²SCAN+rVV10": 3.86, "RPBE": 2.54}, {"member": "Pb", "rev-vdW-DF2": 3.65, "r²SCAN+rVV10": 3.59, "RPBE": 2.91}, {"member": "Bi", "rev-vdW-DF2": 2.96, "r²SCAN+rVV10": 2.55, "RPBE": 2.07}]}]}